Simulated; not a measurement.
{"material": "ScCo on c-BN(001)", "family": "contacts to nitride semiconductors", "design": {"semiconductor": "c-BN", "face": "(001)", "contact": "ScCo"}, "name": "ScCo on c-BN(001)", "semiconductor": "c-BN", "semiconductor_face": "(001)", "contact": "ScCo", "contact_structure": "relaxed from COD 1523971", "contact_space_group": "Pm-3m", "spin": "none, so any magnetic order is left out", "terminating_element": null, "segregated_element": null, "method": "Periodic cells of alternating semiconductor and contact, each with two interfaces and its own orientation of the contact, which takes the strain. The learned potential PET-MAD chose each cell's endings and arrangement. Our DFT code then relaxed all but the semiconductor's middle in r²SCAN (PAW, 480 eV). A barrier joins r²SCAN's Fermi level to the bulk's HSE06 band edges through the electrostatic potential in that middle, with spin–orbit coupling in the valence edge. It and the interface energy are means of the cell's two interfaces. The interface energy is against the bulk semiconductor and the strained contact, whose strain energy is the learned potential's, at the chemical potentials given, which are in the middle of any range that is left free, and against the pure element for any added atoms. That with no reservoir has each cell at the potentials that favour it least, of those that the two crystals allow. A relaxation has settled once its forces are under 0.12 eV/Å and the next step promises under 0.03 eV, or once they are under 0.35 eV/Å and two steps have gained under 0.03 eV.", "check_against_measurements": {"summary": "This method failed its comparison with measurements on such contacts. Against published electron barriers of 13 contacts on GaN and AlN, it was 1.16 eV off (root mean square), though studies of n-type and p-type layers differ by more than that among themselves. Within one study, the difference between two contacts was 1.00 eV off, which is worse than the 0.42 eV of predicting none. AlGaN₂, BN, most compounds and interface energies are unchecked. That comparison came before the search was made to favour stoichiometric faces, and a rerun of most of its cases was still worse than predicting none. The calculated gaps of GaN and AlN are 3.15 and 5.61 eV, against a measured 3.43 (Liu et al., MRS Proceedings) and 6.02 (Physical Review B 82, 075208, 2010). So these values are this method's, and aren't known to be a real contact's.", "properties": {}}, "notes": ["every interface is clean and at 0 K; the search lets the outer 3 to 4 Å of each crystal mix, which for a reactive metal can take up most or all of the contact, as that may be only 11 Å thick", "the search is short and can miss the lowest arrangement, and the barriers have no image lowering or band bending", "the k-mesh is shifted to leave out the zone's centre, so states at a band's very edge aren't sampled; a negative barrier means that the Fermi level lies in the band, and its size is rough", "VASP supplied the band edges' small steps from the k-mesh to the true extrema, and the spin–orbit shift", "in choosing the cells, any more or less N than a stoichiometric face has was priced at whichever end of the semiconductor's range of chemical potentials favours it least"], "electron_barrier_eV": 3.18, "hole_barrier_eV": 2.61, "hse06_band_gap_eV": 5.78, "interface_energy_J_per_m2": 3.36, "interface_energy_with_no_reservoir_J_per_m2": 3.67, "values_are": "means over the cells", "cells_without_a_result": 0, "barrier_standard_error_eV": 0.19, "barrier_standard_error_is": "from the 0.27 eV by which such a contact's cells usually scatter", "chemical_potentials_against_the_elements_eV": {"B": -1.32, "N": -1.32, "Sc": -0.32, "Co": -0.32}, "cells": [{"contact_face": "(100)", "contact_strains_percent": [3.0, 3.0], "area_angstrom2": 52.2, "formula": "B73Co22N73Sc25", "electron_barrier_eV": 3.29, "hole_barrier_eV": 2.49, "interface_energy_J_per_m2": 3.4, "rough_electron_barriers_at_the_semiconductors_upper_and_lower_faces_from_the_field_in_its_middle_eV": [3.12, 3.47], "k_mesh": [4, 4, 1], "largest_force_eV_per_angstrom": 0.232, "relaxation_settled": true, "thickest_mixed_layer_angstrom": 0.0, "contact_atoms": 47, "contact_atoms_over_3.6_angstrom_from_the_semiconductors": 30, "structure_from_the_learned_potential": {"lattice_angstrom": [[5.11, 5.11, 0.0], [-5.11, 5.11, 0.0], [-3.325, 1.022, 31.746]], "species": ["Co", "Co", "Co", "Co", "Co", "Sc", "Sc", "Sc", "Sc", "Sc", "Co", "Co", "N", "N", "N", "N", "B", "B", "B", "B", "B", "B", "B", "B", "N", "N", "N", "N", "N", "N", "N", "N", "B", "B", "B", "B", "B", "B", "B", "B", "N", "N", "N", "N", "N", "N", "N", "N", "B", "B", "B", "B", "B", "B", "B", "B", "N", "N", "N", "N", "N", "N", "N", "N", "B", "B", "B", "B", "B", "B", "B", "B", "N", "N", "N", "N", "N", "N", "N", "N", "B", "B", "B", "B", "B", "B", "B", "B", "N", "N", "N", "N", "N", "N", "N", "N", "B", "B", "B", "B", "B", "B", "B", "B", "N", "N", "N", "N", "N", "N", "N", "N", "B", "B", "B", "B", "B", "B", "B", "B", "N", "N", "N", "N", "N", "N", "N", "N", "B", "B", "B", "B", "B", "B", "B", "B", "N", "N", "N", "N", "N", "N", "N", "N", "B", "B", "B", "B", "B", "B", "B", "B", "N", "N", "N", "N", "N", "B", "Sc", "Sc", "Sc", "Sc", "Sc", "Co", "Co", "Co", "Co", "Co", "Sc", "Sc", "Sc", "Sc", "Sc", "Co", "Co", "Co", "Co", "Co", "Sc", "Sc", "Sc", "Sc", "Sc", "Co", "Co", "Co", "Co", "Co", "Sc", "Sc", "Sc", "Sc", "Sc"], "cartesian_positions_angstrom": [[0.03, 0.067, -11.457], [2.11, 6.29, -11.41], [-2.023, 4.07, -11.384], [1.022, 3.059, -11.331], [-0.949, 7.293, -11.323], [2.935, 4.344, -9.902], [0.022, 5.188, -9.773], [-2.846, 6.0, -9.759], [-0.859, 1.871, -9.623], [1.039, 8.396, -9.534], [1.211, 2.918, -8.715], [-1.209, 7.575, -8.54], [-3.824, 5.06, -8.161], [1.296, 4.912, -8.138], [3.855, 4.982, -8.149], [-1.28, 5.403, -8.133], [0.021, 10.186, -7.321], [-2.565, 5.147, -7.299], [2.568, 5.052, -7.293], [0.007, 5.13, -7.267], [2.422, 2.569, -7.134], [0.297, 7.655, -7.153], [0.234, 2.579, -7.101], [2.147, 7.662, -7.028], [2.559, 6.391, -6.358], [-0.005, 1.29, -6.345], [-2.534, 3.816, -6.356], [-0.03, 3.841, -6.318], [-2.58, 6.392, -6.292], [0.023, 8.945, -6.295], [0.032, 6.37, -6.298], [2.553, 3.835, -6.274], [-1.274, 1.288, -5.443], [-1.274, 6.387, -5.419], [-1.285, 3.82, -5.424], [-1.265, 8.927, -5.418], [1.274, 1.279, -5.4], [1.273, 6.372, -5.384], [-3.834, 3.849, -5.389], [1.28, 3.852, -5.387], [-1.281, 5.103, -4.519], [1.288, 7.664, -4.502], [-1.283, 2.552, -4.521], [3.839, 5.114, -4.527], [-1.268, 7.656, -4.505], [1.269, 2.563, -4.5], [-3.825, 5.121, -4.5], [1.28, 5.11, -4.493], [5.111, 5.116, -3.606], [-0.011, 2.55, -3.604], [-2.552, 2.557, -3.608], [-2.544, 5.111, -3.603], [2.562, 2.554, -3.604], [2.563, 5.11, -3.609], [-0.005, 5.114, -3.605], [0.01, 7.661, -3.607], [0.0, 1.278, -2.71], [0.0, 3.832, -2.71], [-2.555, 3.832, -2.71], [-2.555, 6.387, -2.71], [2.555, 3.832, -2.71], [2.555, 6.387, -2.71], [0.0, 6.387, -2.71], [0.0, 8.942, -2.71], [-3.832, 3.832, -1.807], [1.278, 1.278, -1.807], [3.832, 6.387, -1.807], [-1.278, 3.832, -1.807], [-1.278, 6.387, -1.807], [3.832, 3.832, -1.807], [1.278, 3.832, -1.807], [1.278, 6.387, -1.807], [-3.832, 5.11, -0.903], [1.278, 2.555, -0.903], [-1.278, 2.555, -0.903], [-1.278, 5.11, -0.903], [-1.278, 7.665, -0.903], [3.832, 5.11, -0.903], [1.278, 5.11, -0.903], [1.278, 7.665, -0.903], [-2.555, 2.555, 0.0], [-2.555, 5.11, 0.0], [5.11, 5.11, 0.0], [0.0, 2.555, 0.0], [0.0, 5.11, 0.0], [0.0, 7.665, 0.0], [2.555, 2.555, 0.0], [2.555, 5.11, 0.0], [-2.555, 3.832, 0.903], [-2.555, 6.387, 0.903], [0.0, 1.278, 0.903], [0.0, 3.832, 0.903], [0.0, 6.387, 0.903], [0.0, 8.942, 0.903], [2.555, 3.832, 0.903], [2.555, 6.387, 0.903], [3.832, 6.387, 1.807], [-1.278, 3.832, 1.807], [-3.832, 3.832, 1.807], [1.278, 1.278, 1.807], [1.278, 3.832, 1.807], [1.278, 6.387, 1.807], [-1.278, 6.387, 1.807], [3.832, 3.832, 1.807], [-1.278, 2.555, 2.71], [-1.278, 5.11, 2.71], [-3.832, 5.11, 2.71], [1.278, 2.555, 2.71], [1.278, 5.11, 2.71], [1.278, 7.665, 2.71], [-1.278, 7.665, 2.71], [3.832, 5.11, 2.71], [5.11, 5.109, 3.612], [-0.006, 2.553, 3.606], [2.562, 7.673, 3.602], [-2.557, 5.104, 3.603], [2.557, 2.56, 3.598], [2.557, 5.104, 3.602], [0.003, 5.098, 3.604], [0.001, 7.675, 3.606], [-0.006, 6.387, 4.5], [-2.546, 3.84, 4.503], [-2.557, 6.392, 4.515], [2.549, 6.386, 4.511], [2.564, 3.824, 4.512], [-0.002, 3.813, 4.515], [0.002, 8.954, 4.52], [0.002, 1.277, 4.53], [-1.26, 6.39, 5.38], [1.26, 6.381, 5.38], [-3.816, 3.843, 5.404], [1.266, 1.265, 5.421], [1.287, 3.809, 5.399], [3.832, 6.393, 5.414], [-1.281, 3.821, 5.413], [3.836, 3.84, 5.419], [1.265, 5.064, 6.269], [1.278, 7.689, 6.283], [-1.26, 5.107, 6.308], [-1.254, 7.668, 6.33], [-1.303, 2.554, 6.346], [3.802, 5.118, 6.338], [-3.824, 5.091, 6.362], [1.298, 2.561, 6.372], [-2.526, 5.35, 7.061], [-2.51, 7.401, 7.09], [2.498, 5.329, 7.095], [2.509, 7.405, 7.112], [0.052, 5.078, 7.263], [0.049, 7.698, 7.277], [-0.022, 2.562, 7.353], [5.041, 5.134, 7.383], [-2.428, 6.357, 8.093], [0.394, 6.411, 8.104], [-0.102, 8.946, 8.153], [-0.106, 3.851, 8.177], [-0.093, 1.296, 8.201], [1.958, 6.324, 8.371], [3.173, 4.235, 9.573], [-1.204, 2.391, 9.594], [-0.467, 5.286, 9.684], [-3.624, 6.153, 9.747], [0.822, 8.08, 9.773], [1.941, 6.129, 11.11], [0.829, 3.115, 11.296], [-2.331, 4.198, 11.299], [-1.244, 7.284, 11.359], [4.846, 5.117, 11.4], [2.85, 4.154, 12.768], [-1.234, 2.111, 12.754], [-0.204, 5.174, 12.767], [-3.274, 6.205, 12.822], [0.817, 8.224, 12.84], [-1.226, 7.203, 14.333], [-2.25, 4.146, 14.329], [1.831, 6.182, 14.3], [0.799, 3.131, 14.331], [4.895, 5.17, 14.336], [-3.28, 6.187, 15.854], [0.8, 8.239, 15.867], [-0.214, 5.164, 15.811], [-1.243, 2.1, 15.824], [2.851, 4.14, 15.842], [-1.246, 7.207, 17.346], [-2.261, 4.145, 17.344], [1.832, 6.188, 17.321], [0.809, 3.12, 17.348], [4.899, 5.18, 17.351], [-3.275, 6.191, 18.902], [0.814, 8.234, 18.915], [-0.22, 5.164, 18.829], [-1.223, 2.104, 18.877], [2.85, 4.153, 18.923]]}, "structure_relaxed_in_r2scan": {"lattice_angstrom": [[5.11, 5.11, 0.0], [-5.11, 5.11, 0.0], [-3.301, 1.033, 31.66]], "species": ["Co", "Co", "Co", "Co", "Co", "Sc", "Sc", "Sc", "Sc", "Sc", "Co", "Co", "N", "N", "N", "N", "B", "B", "B", "B", "B", "B", "B", "B", "N", "N", "N", "N", "N", "N", "N", "N", "B", "B", "B", "B", "B", "B", "B", "B", "N", "N", "N", "N", "N", "N", "N", "N", "B", "B", "B", "B", "B", "B", "B", "B", "N", "N", "N", "N", "N", "N", "N", "N", "B", "B", "B", "B", "B", "B", "B", "B", "N", "N", "N", "N", "N", "N", "N", "N", "B", "B", "B", "B", "B", "B", "B", "B", "N", "N", "N", "N", "N", "N", "N", "N", "B", "B", "B", "B", "B", "B", "B", "B", "N", "N", "N", "N", "N", "N", "N", "N", "B", "B", "B", "B", "B", "B", "B", "B", "N", "N", "N", "N", "N", "N", "N", "N", "B", "B", "B", "B", "B", "B", "B", "B", "N", "N", "N", "N", "N", "N", "N", "N", "B", "B", "B", "B", "B", "B", "B", "B", "N", "N", "N", "N", "N", "B", "Sc", "Sc", "Sc", "Sc", "Sc", "Co", "Co", "Co", "Co", "Co", "Sc", "Sc", "Sc", "Sc", "Sc", "Co", "Co", "Co", "Co", "Co", "Sc", "Sc", "Sc", "Sc", "Sc", "Co", "Co", "Co", "Co", "Co", "Sc", "Sc", "Sc", "Sc", "Sc"], "cartesian_positions_angstrom": [[-0.019, 0.036, -11.462], [2.077, 6.334, -11.406], [-2.048, 4.0, -11.388], [1.0, 3.037, -11.329], [-0.992, 7.303, -11.322], [2.907, 4.368, -9.92], [-0.006, 5.155, -9.775], [-2.844, 5.951, -9.763], [-0.731, 1.722, -9.636], [0.969, 8.381, -9.514], [1.202, 2.944, -8.744], [-1.238, 7.572, -8.555], [-3.84, 5.046, -8.172], [1.28, 4.947, -8.157], [3.845, 4.962, -8.153], [-1.298, 5.405, -8.153], [0.015, 10.171, -7.322], [-2.581, 5.159, -7.306], [2.552, 5.04, -7.305], [0.004, 5.144, -7.274], [2.436, 2.557, -7.142], [0.221, 7.653, -7.157], [0.273, 2.586, -7.123], [2.129, 7.672, -7.024], [2.553, 6.395, -6.373], [-0.0, 1.292, -6.363], [-2.534, 3.825, -6.363], [-0.016, 3.844, -6.326], [-2.579, 6.387, -6.295], [0.014, 8.947, -6.296], [0.032, 6.375, -6.296], [2.554, 3.831, -6.284], [-1.273, 1.296, -5.459], [-1.277, 6.386, -5.427], [-1.275, 3.822, -5.437], [-1.272, 8.936, -5.424], [1.278, 1.272, -5.408], [1.266, 6.365, -5.391], [-3.849, 3.856, -5.401], [1.283, 3.848, -5.394], [-1.282, 5.105, -4.518], [1.284, 7.668, -4.508], [-1.281, 2.556, -4.528], [3.838, 5.12, -4.534], [-1.276, 7.66, -4.511], [1.27, 2.556, -4.505], [-3.837, 5.114, -4.507], [1.286, 5.111, -4.497], [5.101, 5.114, -3.613], [-0.005, 2.554, -3.615], [-2.551, 2.554, -3.615], [-2.554, 5.11, -3.612], [2.558, 2.554, -3.612], [2.569, 5.112, -3.613], [-0.005, 5.108, -3.61], [-0.003, 7.663, -3.611], [0.0, 1.278, -2.71], [0.0, 3.832, -2.71], [-2.555, 3.832, -2.71], [-2.555, 6.387, -2.71], [2.555, 3.832, -2.71], [2.555, 6.387, -2.71], [0.0, 6.387, -2.71], [0.0, 8.942, -2.71], [-3.832, 3.832, -1.807], [1.278, 1.278, -1.807], [3.832, 6.387, -1.807], [-1.278, 3.832, -1.807], [-1.278, 6.387, -1.807], [3.832, 3.832, -1.807], [1.278, 3.832, -1.807], [1.278, 6.387, -1.807], [-3.832, 5.11, -0.903], [1.278, 2.555, -0.903], [-1.278, 2.555, -0.903], [-1.278, 5.11, -0.903], [-1.278, 7.665, -0.903], [3.832, 5.11, -0.903], [1.278, 5.11, -0.903], [1.278, 7.665, -0.903], [-2.555, 2.555, 0.0], [-2.555, 5.11, 0.0], [5.11, 5.11, 0.0], [0.0, 2.555, 0.0], [0.0, 5.11, 0.0], [0.0, 7.665, 0.0], [2.555, 2.555, 0.0], [2.555, 5.11, 0.0], [-2.555, 3.832, 0.903], [-2.555, 6.387, 0.903], [0.0, 1.278, 0.903], [0.0, 3.832, 0.903], [0.0, 6.387, 0.903], [0.0, 8.942, 0.903], [2.555, 3.832, 0.903], [2.555, 6.387, 0.903], [3.832, 6.387, 1.807], [-1.278, 3.832, 1.807], [-3.832, 3.832, 1.807], [1.278, 1.278, 1.807], [1.278, 3.832, 1.807], [1.278, 6.387, 1.807], [-1.278, 6.387, 1.807], [3.832, 3.832, 1.807], [-1.278, 2.555, 2.71], [-1.278, 5.11, 2.71], [-3.832, 5.11, 2.71], [1.278, 2.555, 2.71], [1.278, 5.11, 2.71], [1.278, 7.665, 2.71], [-1.278, 7.665, 2.71], [3.832, 5.11, 2.71], [5.111, 5.109, 3.614], [-0.001, 2.556, 3.612], [2.555, 7.667, 3.61], [-2.554, 5.108, 3.611], [2.557, 2.557, 3.611], [2.556, 5.107, 3.611], [-0.002, 5.102, 3.608], [-0.001, 7.674, 3.608], [-0.003, 6.389, 4.498], [-2.553, 3.839, 4.514], [-2.553, 6.389, 4.517], [2.555, 6.388, 4.506], [2.563, 3.824, 4.515], [-0.003, 3.819, 4.52], [0.003, 8.953, 4.523], [0.004, 1.279, 4.519], [-1.257, 6.39, 5.394], [1.26, 6.383, 5.386], [-3.819, 3.845, 5.426], [1.267, 1.279, 5.424], [1.287, 3.817, 5.415], [3.838, 6.387, 5.415], [-1.287, 3.821, 5.432], [3.834, 3.844, 5.434], [1.268, 5.078, 6.27], [1.278, 7.688, 6.286], [-1.261, 5.109, 6.329], [-1.256, 7.664, 6.329], [-1.298, 2.548, 6.337], [3.814, 5.126, 6.324], [-3.817, 5.111, 6.356], [1.297, 2.561, 6.361], [-2.529, 5.351, 7.095], [-2.515, 7.444, 7.116], [2.515, 5.298, 7.123], [2.514, 7.399, 7.121], [0.067, 5.074, 7.259], [0.046, 7.705, 7.274], [-0.018, 2.561, 7.33], [5.046, 5.13, 7.347], [-2.423, 6.389, 8.126], [0.376, 6.412, 8.111], [-0.087, 8.965, 8.156], [-0.09, 3.847, 8.184], [-0.099, 1.294, 8.168], [1.962, 6.316, 8.353], [3.157, 4.233, 9.531], [-1.236, 2.422, 9.522], [-0.715, 5.366, 9.578], [-3.765, 5.979, 9.673], [0.827, 8.005, 9.741], [1.932, 6.108, 11.177], [0.839, 3.184, 11.264], [-2.386, 4.166, 11.293], [-1.33, 7.286, 11.335], [4.796, 5.087, 11.409], [2.815, 4.152, 12.733], [-1.256, 2.117, 12.683], [-0.238, 5.188, 12.675], [-3.316, 6.204, 12.752], [0.78, 8.215, 12.785], [-1.26, 7.204, 14.288], [-2.274, 4.149, 14.266], [1.81, 6.179, 14.257], [0.776, 3.133, 14.264], [4.875, 5.172, 14.298], [-3.299, 6.186, 15.791], [0.792, 8.234, 15.802], [-0.236, 5.169, 15.737], [-1.258, 2.102, 15.76], [2.835, 4.146, 15.792], [-1.266, 7.219, 17.287], [-2.278, 4.142, 17.282], [1.814, 6.187, 17.262], [0.788, 3.126, 17.279], [4.884, 5.17, 17.295], [-3.298, 6.196, 18.841], [0.807, 8.235, 18.845], [-0.255, 5.164, 18.757], [-1.238, 2.102, 18.822], [2.816, 4.16, 18.865]]}}, {"contact_face": "(110)", "contact_strains_percent": [-0.3, -6.0], "area_angstrom2": 39.2, "formula": "B55Co15N56Sc18", "electron_barrier_eV": 3.06, "hole_barrier_eV": 2.73, "interface_energy_J_per_m2": 3.33, "k_mesh": [6, 4, 1], "largest_force_eV_per_angstrom": 0.242, "relaxation_settled": true, "thickest_mixed_layer_angstrom": 0.0, "contact_atoms": 33, "contact_atoms_over_3.6_angstrom_from_the_semiconductors": 22, "structure_from_the_learned_potential": {"lattice_angstrom": [[5.11, 0.0, 0.0], [0.0, 7.665, 0.0], [-0.557, 0.176, 30.299]], "species": ["Sc", "Co", "Sc", "Sc", "Co", "Co", "Sc", "Sc", "Co", "Sc", "Co", "N", "N", "N", "N", "B", "B", "B", "B", "B", "B", "N", "N", "N", "N", "N", "N", "B", "B", "B", "B", "B", "B", "N", "N", "N", "N", "N", "N", "B", "B", "B", "B", "B", "B", "N", "N", "N", "N", "N", "N", "B", "B", "B", "B", "B", "B", "N", "N", "N", "N", "N", "N", "B", "B", "B", "B", "B", "B", "N", "N", "N", "N", "N", "N", "B", "B", "B", "B", "B", "B", "N", "N", "N", "N", "N", "N", "B", "B", "B", "B", "B", "B", "N", "N", "N", "N", "N", "N", "B", "B", "B", "B", "B", "B", "N", "N", "N", "N", "N", "N", "B", "B", "B", "B", "B", "B", "N", "N", "N", "N", "B", "Co", "Sc", "Sc", "Sc", "Sc", "Sc", "Co", "Co", "Sc", "Co", "Co", "Co", "Co", "Sc", "Sc", "Sc", "Co", "Co", "Co", "Sc", "Sc", "Sc"], "cartesian_positions_angstrom": [[1.084, 5.267, -11.934], [0.154, 2.746, -11.796], [4.433, 0.102, -11.708], [2.745, 2.742, -11.688], [3.625, 5.244, -11.715], [1.92, 0.162, -11.713], [0.92, 1.438, -9.524], [4.777, 4.188, -9.495], [3.497, 1.429, -9.51], [2.488, 6.451, -9.399], [2.307, 3.605, -8.975], [3.798, 7.613, -8.189], [3.923, 2.669, -8.148], [1.232, 4.991, -8.132], [1.281, 0.023, -8.109], [5.096, 7.629, -7.367], [2.539, 0.03, -7.28], [2.674, 2.596, -7.209], [2.383, 5.058, -7.167], [0.208, 5.09, -7.092], [4.915, 2.577, -7.082], [5.099, 6.375, -6.349], [2.562, 6.368, -6.339], [2.556, 1.309, -6.348], [5.099, 1.294, -6.341], [2.568, 3.827, -6.281], [0.004, 3.825, -6.278], [1.272, 1.286, -5.439], [3.833, 6.383, -5.429], [1.282, 6.397, -5.408], [3.822, 1.281, -5.412], [1.295, 3.822, -5.352], [3.823, 3.848, -5.348], [3.829, 7.668, -4.537], [1.275, 0.008, -4.538], [1.273, 5.116, -4.504], [1.281, 2.544, -4.501], [3.838, 5.124, -4.5], [3.825, 2.553, -4.502], [2.555, -0.0, -3.619], [2.557, 2.551, -3.59], [2.556, 5.116, -3.599], [5.107, -0.001, -3.618], [5.107, 2.554, -3.597], [5.11, 5.114, -3.591], [2.555, 1.278, -2.71], [2.555, 3.832, -2.71], [2.555, 6.387, -2.71], [5.11, 1.278, -2.71], [5.11, 3.832, -2.71], [5.11, 6.387, -2.71], [3.832, 6.387, -1.807], [3.832, 1.278, -1.807], [3.832, 3.832, -1.807], [1.278, 6.387, -1.807], [1.278, 1.278, -1.807], [1.278, 3.832, -1.807], [3.832, 7.665, -0.903], [3.832, 2.555, -0.903], [3.832, 5.11, -0.903], [1.278, 7.665, -0.903], [1.278, 2.555, -0.903], [1.278, 5.11, -0.903], [0.0, 5.11, 0.0], [0.0, 0.0, 0.0], [0.0, 2.555, 0.0], [2.555, 5.11, 0.0], [2.555, 0.0, 0.0], [2.555, 2.555, 0.0], [0.0, 6.387, 0.903], [0.0, 1.278, 0.903], [0.0, 3.832, 0.903], [2.555, 6.387, 0.903], [2.555, 1.278, 0.903], [2.555, 3.832, 0.903], [1.278, 3.832, 1.807], [1.278, 6.387, 1.807], [1.278, 1.278, 1.807], [3.832, 3.832, 1.807], [3.832, 6.387, 1.807], [3.832, 1.278, 1.807], [1.278, 5.11, 2.71], [1.278, 7.665, 2.71], [1.278, 2.555, 2.71], [3.832, 5.11, 2.71], [3.832, 7.665, 2.71], [3.832, 2.555, 2.71], [2.562, 2.555, 3.614], [2.56, 5.112, 3.597], [2.557, 0.008, 3.601], [-0.006, 2.558, 3.606], [-0.004, 5.113, 3.602], [-0.0, 0.007, 3.604], [2.564, 6.39, 4.496], [5.105, 3.832, 4.51], [5.107, 6.393, 4.502], [2.562, 3.836, 4.517], [5.105, 1.283, 4.519], [2.561, 1.278, 4.525], [1.291, 6.39, 5.366], [1.273, 3.845, 5.39], [3.825, 6.415, 5.393], [1.276, 1.27, 5.398], [3.839, 3.834, 5.411], [3.837, 1.269, 5.428], [1.276, 7.632, 6.267], [3.843, 5.11, 6.295], [1.283, 5.098, 6.302], [1.271, 2.586, 6.297], [3.839, 0.017, 6.341], [3.845, 2.546, 6.368], [5.109, 5.359, 7.027], [0.023, 2.496, 7.191], [0.059, 7.613, 7.222], [2.49, 7.626, 7.243], [2.535, 2.594, 7.253], [2.631, 5.131, 7.304], [5.088, 6.295, 8.085], [2.267, 1.243, 8.088], [2.548, 6.402, 8.132], [2.578, 3.864, 8.139], [0.665, 1.317, 8.379], [4.924, 2.796, 9.336], [3.931, 7.492, 9.357], [1.232, 5.265, 9.361], [2.359, 2.554, 9.716], [0.413, 1.551, 11.7], [3.959, 4.259, 11.737], [1.383, 4.136, 11.81], [4.755, 6.704, 11.841], [2.194, 6.754, 11.956], [3.08, 1.566, 11.938], [1.365, 0.331, 14.067], [3.042, 5.435, 14.053], [4.741, 2.889, 14.028], [3.948, 0.358, 14.097], [0.474, 5.421, 14.083], [2.177, 2.876, 14.01], [4.774, 6.727, 16.315], [1.316, 4.161, 16.284], [3.054, 1.598, 16.331], [2.235, 6.74, 16.28], [3.846, 4.128, 16.283], [0.51, 1.622, 16.335]]}, "structure_relaxed_in_r2scan": {"lattice_angstrom": [[5.11, 0.0, 0.0], [0.0, 7.665, 0.0], [-0.593, 0.223, 30.3]], "species": ["Sc", "Co", "Sc", "Sc", "Co", "Co", "Sc", "Sc", "Co", "Sc", "Co", "N", "N", "N", "N", "B", "B", "B", "B", "B", "B", "N", "N", "N", "N", "N", "N", "B", "B", "B", "B", "B", "B", "N", "N", "N", "N", "N", "N", "B", "B", "B", "B", "B", "B", "N", "N", "N", "N", "N", "N", "B", "B", "B", "B", "B", "B", "N", "N", "N", "N", "N", "N", "B", "B", "B", "B", "B", "B", "N", "N", "N", "N", "N", "N", "B", "B", "B", "B", "B", "B", "N", "N", "N", "N", "N", "N", "B", "B", "B", "B", "B", "B", "N", "N", "N", "N", "N", "N", "B", "B", "B", "B", "B", "B", "N", "N", "N", "N", "N", "N", "B", "B", "B", "B", "B", "B", "N", "N", "N", "N", "B", "Co", "Sc", "Sc", "Sc", "Sc", "Sc", "Co", "Co", "Sc", "Co", "Co", "Co", "Co", "Sc", "Sc", "Sc", "Co", "Co", "Co", "Sc", "Sc", "Sc"], "cartesian_positions_angstrom": [[1.05, 5.25, -11.863], [0.134, 2.72, -11.754], [4.386, 0.053, -11.701], [2.722, 2.709, -11.673], [3.607, 5.2, -11.73], [1.879, 0.121, -11.746], [0.874, 1.35, -9.557], [4.729, 4.176, -9.401], [3.478, 1.382, -9.492], [2.506, 6.405, -9.34], [2.184, 3.43, -9.058], [3.811, 7.608, -8.182], [3.884, 2.654, -8.148], [1.296, 4.982, -8.151], [1.29, 0.011, -8.1], [5.101, 7.617, -7.352], [2.549, 0.032, -7.278], [2.641, 2.582, -7.203], [2.457, 5.078, -7.163], [0.124, 5.1, -7.164], [4.949, 2.578, -7.12], [5.114, 6.369, -6.34], [2.564, 6.374, -6.326], [2.556, 1.303, -6.337], [5.106, 1.293, -6.347], [2.568, 3.829, -6.286], [0.009, 3.83, -6.296], [1.275, 1.283, -5.444], [3.837, 6.377, -5.441], [1.282, 6.392, -5.427], [3.829, 1.279, -5.425], [1.288, 3.825, -5.383], [3.831, 3.841, -5.377], [3.834, 7.665, -4.53], [1.277, 0.002, -4.528], [1.278, 5.112, -4.504], [1.278, 2.551, -4.509], [3.836, 5.114, -4.505], [3.832, 2.553, -4.502], [2.556, 0.0, -3.622], [2.556, 2.551, -3.605], [2.558, 5.113, -3.607], [5.11, 0.001, -3.623], [5.11, 2.552, -3.607], [5.11, 5.112, -3.607], [2.555, 1.278, -2.71], [2.555, 3.832, -2.71], [2.555, 6.387, -2.71], [5.11, 1.278, -2.71], [5.11, 3.832, -2.71], [5.11, 6.387, -2.71], [3.832, 6.387, -1.807], [3.832, 1.278, -1.807], [3.832, 3.832, -1.807], [1.278, 6.387, -1.807], [1.278, 1.278, -1.807], [1.278, 3.832, -1.807], [3.832, 7.665, -0.903], [3.832, 2.555, -0.903], [3.832, 5.11, -0.903], [1.278, 7.665, -0.903], [1.278, 2.555, -0.903], [1.278, 5.11, -0.903], [0.0, 5.11, 0.0], [0.0, 0.0, 0.0], [0.0, 2.555, 0.0], [2.555, 5.11, 0.0], [2.555, 0.0, 0.0], [2.555, 2.555, 0.0], [0.0, 6.387, 0.903], [0.0, 1.278, 0.903], [0.0, 3.832, 0.903], [2.555, 6.387, 0.903], [2.555, 1.278, 0.903], [2.555, 3.832, 0.903], [1.278, 3.832, 1.807], [1.278, 6.387, 1.807], [1.278, 1.278, 1.807], [3.832, 3.832, 1.807], [3.832, 6.387, 1.807], [3.832, 1.278, 1.807], [1.278, 5.11, 2.71], [1.278, 7.665, 2.71], [1.278, 2.555, 2.71], [3.832, 5.11, 2.71], [3.832, 7.665, 2.71], [3.832, 2.555, 2.71], [2.557, 2.559, 3.617], [2.559, 5.108, 3.612], [2.556, -0.002, 3.612], [-0.001, 2.56, 3.613], [-0.005, 5.107, 3.611], [-0.0, -0.002, 3.612], [2.562, 6.385, 4.511], [5.105, 3.833, 4.514], [5.109, 6.385, 4.507], [2.56, 3.834, 4.517], [5.109, 1.279, 4.509], [2.557, 1.278, 4.512], [1.286, 6.391, 5.397], [1.276, 3.837, 5.412], [3.832, 6.415, 5.42], [1.278, 1.268, 5.405], [3.833, 3.83, 5.422], [3.834, 1.268, 5.43], [1.276, 7.642, 6.284], [3.853, 5.109, 6.305], [1.289, 5.095, 6.318], [1.268, 2.568, 6.302], [3.834, 0.026, 6.354], [3.837, 2.54, 6.347], [5.113, 5.3, 7.084], [0.008, 2.572, 7.169], [0.054, 7.605, 7.236], [2.489, 7.619, 7.262], [2.538, 2.587, 7.271], [2.648, 5.117, 7.318], [5.11, 6.318, 8.107], [2.264, 1.25, 8.116], [2.566, 6.386, 8.144], [2.636, 3.842, 8.168], [0.706, 1.351, 8.407], [4.897, 2.886, 9.099], [3.902, 7.422, 9.381], [1.239, 5.256, 9.354], [2.37, 2.553, 9.779], [0.341, 1.596, 11.743], [3.905, 4.283, 11.798], [1.34, 4.156, 11.87], [4.667, 6.738, 11.921], [2.105, 6.773, 11.988], [2.989, 1.569, 12.005], [1.286, 0.357, 14.117], [2.992, 5.452, 14.097], [4.688, 2.902, 14.068], [3.87, 0.366, 14.127], [0.425, 5.437, 14.121], [2.124, 2.897, 14.052], [4.703, 6.734, 16.342], [1.273, 4.173, 16.325], [2.989, 1.624, 16.359], [2.158, 6.744, 16.313], [3.81, 4.15, 16.314], [0.442, 1.634, 16.358]]}}], "notes_on_the_results": {"notes": ["the search could add or remove atoms at the chemical potentials given, as if from a reservoir, and the interface energy includes what that gained; had the two crystals been their only source, with pure elements left over, the same cells would give 3.67 J/m², or less if those elements reacted in turn"]}, "run_times": ["structure search with the learned potential PET-MAD, 2 runs (144 to 193 atoms): 600 to 1,382 s each on 16 vCPUs (AMD EPYC, Intel Xeon).", "r²SCAN relaxation in our DFT code, 2 runs (144 to 193 atoms): 401 to 562 s each on 16 vCPUs (AMD EPYC).", "r²SCAN single point in our DFT code (193 atoms): 655 s on 16 vCPUs (AMD EPYC).", "r²SCAN single point in our DFT code (144 atoms): 87 s on 16 vCPUs (AMD EPYC)."]}